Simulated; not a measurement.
{"formula": "Y5Mg4In", "space_group": "P4/mmm", "property": "magnetic ground state among collinear orders", "method": {"name": "r²SCAN", "program": "dft", "known_error": "On metals with no moment on V to Ni or in an f shell in our tests, it told rightly whether a magnet has a net moment or is an antiferromagnet in 4 of 7, gave moments to 7 of 18 that have no magnetic order, and made weak magnets' moments several times too large. Its competing phases and elements may have used any of our builds. Put on one zero, their energies agreed within 0.13 meV per atom in nine of ten, but about one magnetic run in fifty ended in another state."}, "notes": ["The moments are spins alone, and a site's is that within a sphere whose radius is about 0.4 of its atom's shortest bond.", "A label such as Y1 counts that element's sites, in the structure's order."], "caution": "Some of these results are doubtful; see the notes after them.", "structure": {"cell": {"a": 3.804, "c": 18.95}, "sites": [["Y", "1a", 0, 0, 0], ["Y", "2g", 0, 0, 0.202], ["Y", "2g", 0, 0, 0.4018], ["Mg", "2h", 0.5, 0.5, 0.1011], ["Mg", "2h", 0.5, 0.5, 0.3008], ["In", "1d", 0.5, 0.5, 0.5]], "relaxed_in": "r²SCAN", "starting_structure": "a calculated one from the Alexandria database"}, "values": {"magnetic_order": "ferrimagnetic", "kind_of_order_is_decided_in_this_method": false, "net_moment_μB_per_formula_unit": 0.11, "magnetisation_T": 0.004, "site_moments_μB": {"Y1": -0.1, "Y2": 0.07}, "spin_polarisation_at_fermi_level_percent": -1, "list_of_orders": [{"order": "weak moments", "energy_meV_per_magnetic_atom": 0}, {"order": "parallel spins", "energy_meV_per_magnetic_atom": 1.4}, {"order": "no moments", "energy_meV_per_magnetic_atom": 3.1}]}, "ground_state": {"method": "r²SCAN", "program": "dft", "energy_above_hull_meV_per_atom": 12}, "notes_on_the_results": {"notes": ["By their coarse meshes of k-points, the list's energies can be several meV off.", "The polarisation is averaged over about 0.1 eV, and is negative since it favours the minority spin.", "The magnetic order is undecided, since the lowest states are too close to rank with confidence. One of them has a net moment of 0.5 μB per formula unit, and the values are for another. Spins are parallel out to 3.80 Å, and opposed in all of the Y1–Y2 pairs at 3.83 Å and in none of the Y1–Y1 pairs at 5.38 Å. DFT often gives a metal weak moments that the real one lacks, so this one's may not be real.", "No state is clearly lower than this one, of those found from seven collinear starts. The list's distances and energies, per magnetic atom, are from rougher runs with fewer k-points, on the structure relaxed from parallel spins. With the full k-points, and relaxed only where that promised a gain, the best other state whose large spins aren't parallel, which has no moments, lies 1.4 meV per magnetic atom higher. One rougher run, whose opposed spins are slight within the atomic spheres, ended 0.1 meV per magnetic atom above parallel spins, and isn't counted among the other states. The atoms that count as magnetic here are 3/5 of the Y."]}}